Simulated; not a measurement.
{"formula": "ZnCN2", "space_group": "I-42d", "property": "point defect", "of": {"defect": "interstitial H"}, "method": {"name": "r²SCAN supercell at one k-point, searched from several starting structures in PBEsol, corrected for its size, and set against HSE06's band edges, with the energies of the states that are stable or nearly so from a larger supercell of 160 atoms", "program": "VASP 6.6.1, with our DFT code for the band edges and the permittivity, and pydefect 0.10.1 for the correction", "known_error": "Hydrogen's levels were 0.07 eV from measured ones on average in eight semiconductors, though in wide gaps it came out deep where a shallow state is also seen; formation energies were 0.5 eV off for Schottky and Frenkel pairs, nearly all in halides, and a like calculation of neutral oxygen vacancies was 0.8 eV off; those tests had no larger supercell."}, "notes": ["Charges from +1 to −1 were calculated, in a supercell of 64 atoms whose images lie 10.3 Å apart. There, at one mean-value k-point, away from Γ, VASP relaxed 14 defect structures with PBEsol, and then, with r²SCAN, the best at each charge that the defect held. A relaxation stops, often at its first step in the second functional, once it is predicted to gain under 4 meV more in the first or 8 meV in the second, and that gain is counted. One that runs out of steps may have up to 50 meV left. The size correction (after Kumagai and Oba) uses a static permittivity of 5.7 to 8.7 by axis.", "Only its likeliest places were calculated, so a lower one may have been missed. Only the nearest neighbours are listed, so longer bonds may be left out. HSE06 often makes so wide a gap too narrow, by a few tenths of an eV or, in the widest, by over 2 eV, so levels may lie further from one edge or both than is given, and one just inside the true gap may be missed. The edges' error also passes into the formation energies of charged states, and of those with a shallow or localised carrier.", "The remaining notes are on the crystal's structure and ground state.", "The gap in r²SCAN is typically 20 to 30% too narrow, by our tests."], "caution": "The crystal's structure or ground state is in some doubt; see the notes after the results.", "structure": {"cell": {"a": 8.786, "c": 5.411}, "sites": [["Zn", "8d", 0.0464, 0.25, 0.125], ["C", "8d", 0.5685, 0.25, 0.125], ["N", "16e", 0.0723, 0.6912, 0.4202]], "relaxed_in": "r²SCAN", "starting_structure": "a measured one from the Crystallography Open Database"}, "values": {"host_band_gap_eV": 4.9, "stable_charges": [1, -1], "transition_levels": [{"charges": "+1/-1", "above_valence_band_eV": 2.63, "below_conduction_band_eV": 2.27}], "formation_energy_with_fermi_level_at_valence_band_top_eV": {"+1": -0.72, "0": 2.36, "-1": 4.54}, "formation_energy_with_fermi_level_in_mid_gap_eV": 1.73, "growth_for_these_energies": {"favours_the_defect": "most", "chemical_potentials_from_elements_at_0_K_eV": {"H": -0.71}, "in_equilibrium_with": ["H₂ gas at 1000 K and 1 bar"]}, "capture_of_a_carrier": {"charge_before": 0, "captures": "electron", "zero_phonon_line_eV": 2.72, "relaxation_energy_eV": 2.48, "mean_phonon_energy_meV": null, "huang_rhys_factor": null, "classical_barrier_to_nonradiative_capture_eV": null, "emission_peak_if_radiative_eV": null, "emission_width_at_300_K_eV": null}}, "ground_state": {"method": "r²SCAN", "program": "our DFT code", "energy_above_hull_meV_per_atom": 0, "magnetic_order": "none"}, "notes_on_the_results": {"notes": ["Aligned by the mean electrostatic potential, HSE06's valence-band top lies 0.58 eV below r²SCAN's, and its conduction-band bottom 0.44 eV above r²SCAN's, whose gap is 3.89 eV with the supercell's settings. Unless it is said below, a deep level stays put while those edges move, so its depth changes by that edge's shift.", "With r²SCAN, VASP also relaxed the states that are stable or nearly so in a larger supercell, of 160 atoms whose images lie 13.6 Å apart, and corrected them likewise. That changed their energies by +0.01 eV at +1, −0.02 eV at 0 and −0.01 eV at −1. The results include those changes, while the structures, the relaxation that follows a capture and any other state's energy are the first cell's. Counting from the valence-band top, the first cell alone gave (+1/−1) at 2.64 eV.", "The level (+1/−1) takes more than one electron at once (negative U), and there the charge 0 lies 0.45 eV higher.", "At a charge of +1, it has 1 N at 1.05 Å. At a charge of −1, it has 1 C at 1.12 Å.", "At a charge of 0 the defect can capture an electron from the conduction-band bottom, which frees 2.72 eV. The atoms then rearrange, by 7.1 amu^½ Å in mass-weighted distance, and give 2.48 eV to phonons, so the emission peaks at 0.24 eV. Of that relaxation, 0.24 eV is the correction for the cell's size, mostly for the ions' polarisation beyond it. The motion and its forces are only those within the cell. An atom moves by 1.5 Å or more, so that distance is too long if a like site lies nearer. By the forces that set off that motion, the phonons' mean energy is 43 meV, and so the Huang–Rhys factor is 57. That makes the band 0.77 eV wide at half its height in the cold, and 0.93 eV at 300 K. The two states' parabolas cross 0.01 eV up, which is the classical barrier to capture without light. Any error in HSE06's gap passes into these energies. This capture is at the level (0/−1), 2.18 eV above the valence-band top and 2.72 eV below the conduction-band bottom. That isn't among the levels above, since the state at a charge of 0 misses being stable by 0.45 eV where it comes nearest. In that state, with one unpaired electron and 54% of the atoms' spin on one C, it has 1 N at 1.03 Å. One pair of parabolas doesn't describe so long a move, so the phonons' energy, the Huang–Rhys factor and the barrier can't be trusted. By these energies so much of what the capture frees goes to phonons that it would hardly give light, so its peak and width are only for information. The electron is taken from its band's edge, though by this method it first traps itself in this crystal, by 0.37 eV, which would lower the zero-phonon line by as much. In our tests in GaN, this method's emission peaks were 0.15 to 0.9 eV too low.", "H₂ is taken as no richer than at 1000 K and 1 bar, and all else is at 0 K. With the Fermi level less than 0.72 eV above the valence-band top, or less than 0.36 eV below the conduction-band bottom, its energy is below zero, so it would form until it had pushed the Fermi level back.", "The remaining notes are on the crystal's structure and ground state.", "Learned potentials relaxed some other structures of this formula and put them higher, and DFT didn't calculate them, so one may still be lower."]}, "run_times": {"this_property": ["Our DFT code, r²SCAN single point (16 atoms, 45 k-points): 4 s on 4 vCPUs (AMD EPYC).", "Our DFT code, HSE06 single point with band energies (16 atoms, 45 k-points, bands at 4 k-points): 52 s on 16 vCPUs (AMD EPYC).", "Our DFT code, r²SCAN single point with band energies (16 atoms, 6×6×6 k-mesh, bands at 4 k-points): 13 s on 4 vCPUs (AMD EPYC).", "Our DFT code, r²SCAN DFPT Γ-point phonons, permittivity and Born charges with their ground state (16 atoms, 45 k-points, further k-points of its own for the field's response): 22 s on 16 vCPUs (AMD EPYC).", "pydefect, finite-size charge corrections, 18 runs: 2 to 3 s each on 4 vCPUs, summing to 45 s.", "Its runs, timed or not, include those on the perfect crystal, and any on an element, but not those behind its hull of competing phases."]}}